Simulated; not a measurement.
{"series": "Binding of C₂O₄²⁻, to give M(II) with 1 × oxalate, at a net charge of 0", "what_changes": "the element M", "about": "These values are gathered from the members' own records, and the series may have further members that aren't given here. A pair of members is compared in the methods that have both. The methods disagree on it if two put it in opposite orders, each by more than any stated margin, and it's otherwise too close to tell if one is within that margin. Signs are counted likewise. A percentage is null where the mean size is within the margin. Agreement between methods doesn't show that they're right.", "quantities": [{"quantity": "log₁₀ K of binding, with 12 outer waters", "methods_and_checks": ["Single points in def2-TZVPD and SMD water, with any CCSD(T) in a local approximation (DLPNO) and near its basis limit, on B3LYP-D4's structures and vibrations of the lowest forms that a learned potential proposed, at 25 °C. Any CCSD(T) has ωB97M-V's outer waters. All methods share their arrangements, which scatter by about 6 kJ/mol a solute, so small differences between members may be chance. Against 553 binding constants that were measured, or follow from measured constants, ωB97M-V's values with 12 outer waters were 2.5 powers of ten off on average (50% of their mean size), with a mean error of +1.8. The other methods' average misses were: PBE0-D3(BJ) 3.3, r²SCAN-D4 2.9, CCSD(T) 2.5 (on 131). Between like-charged cases that differ only in the ion or the ligand, the 2741 changes were off by 67% of their measured mean size, and 92% of the 1754 of a power of ten or more had the right sign. Within one oxidation state, the 2708 changes were off by 67% of their measured mean size, and 92% of the 1736 of a power of ten or more had the right sign. The check of ωB97M-V, whose marks were 2 powers of ten, 50% and 85%, was missed."], "members": [{"member": "Mg", "note": "[Mg(H₂O)₆]²⁺ + C₂O₄²⁻ ⇌ [Mg(C₂O₄)(H₂O)₄] + 2 H₂O.", "ωB97M-V": 7.5, "PBE0-D3(BJ)": 7.1, "r²SCAN-D4": 6.7}, {"member": "Ca", "note": "[Ca(H₂O)₈]²⁺ + C₂O₄²⁻ ⇌ [Ca(C₂O₄)(H₂O)₆] + 2 H₂O.", "ωB97M-V": 5.5, "PBE0-D3(BJ)": 5.9, "r²SCAN-D4": 5.1}, {"member": "Mn", "note": "[Mn(H₂O)₆]²⁺ + C₂O₄²⁻ ⇌ [Mn(C₂O₄)(H₂O)₄] + 2 H₂O.", "ωB97M-V": 6.6, "PBE0-D3(BJ)": 7.4, "r²SCAN-D4": 7.2}, {"member": "Fe", "note": "[Fe(H₂O)₆]²⁺ + C₂O₄²⁻ ⇌ [Fe(C₂O₄)(H₂O)₄] + 2 H₂O.", "ωB97M-V": 6.3, "PBE0-D3(BJ)": 7.1, "r²SCAN-D4": 6.7}, {"member": "Co", "note": "[Co(H₂O)₆]²⁺ + C₂O₄²⁻ ⇌ [Co(C₂O₄)(H₂O)₄] + 2 H₂O.", "ωB97M-V": 8.5, "PBE0-D3(BJ)": 9.8, "r²SCAN-D4": 9.5}, {"member": "Ni", "note": "[Ni(H₂O)₆]²⁺ + C₂O₄²⁻ ⇌ [Ni(C₂O₄)(H₂O)₄] + 2 H₂O.", "ωB97M-V": 9.4, "PBE0-D3(BJ)": 9.4, "r²SCAN-D4": 9.8}, {"member": "Cu", "note": "[Cu(H₂O)₆]²⁺ + C₂O₄²⁻ ⇌ [Cu(C₂O₄)(H₂O)₄] + 2 H₂O.", "ωB97M-V": 10.4, "PBE0-D3(BJ)": 11.2, "r²SCAN-D4": 11.5}, {"member": "Zn", "note": "[Zn(H₂O)₆]²⁺ + C₂O₄²⁻ ⇌ [Zn(C₂O₄)(H₂O)₄] + 2 H₂O.", "ωB97M-V": 6.1, "PBE0-D3(BJ)": 6.7, "r²SCAN-D4": 6.1, "CCSD(T)": 7.8}, {"member": "Ge", "note": "[Ge(H₂O)₄]²⁺ + C₂O₄²⁻ ⇌ [Ge(C₂O₄)(H₂O)] + 3 H₂O.", "ωB97M-V": 11.4, "PBE0-D3(BJ)": 12.2, "r²SCAN-D4": 10.8}, {"member": "Sr", "note": "[Sr(H₂O)₉]²⁺ + C₂O₄²⁻ ⇌ [Sr(C₂O₄)(H₂O)₆] + 3 H₂O.", "ωB97M-V": 2.4, "PBE0-D3(BJ)": 5.2, "r²SCAN-D4": 3.5}, {"member": "Ru", "note": "[Ru(H₂O)₆]²⁺ + C₂O₄²⁻ ⇌ [Ru(C₂O₄)(H₂O)₄] + 2 H₂O. Its record lists a doubt.", "ωB97M-V": 6.6, "PBE0-D3(BJ)": 7.8, "r²SCAN-D4": 9.1, "CCSD(T)": 8.9}, {"member": "Pd", "note": "[Pd(H₂O)₄]²⁺ + C₂O₄²⁻ ⇌ [Pd(C₂O₄)(H₂O)₂] + 2 H₂O. Its record lists a doubt.", "ωB97M-V": 9.2, "PBE0-D3(BJ)": 10.8, "r²SCAN-D4": 11.3, "CCSD(T)": 13.0}, {"member": "Cd", "note": "[Cd(H₂O)₇]²⁺ + C₂O₄²⁻ ⇌ [Cd(C₂O₄)(H₂O)₄] + 3 H₂O.", "ωB97M-V": 5.4, "PBE0-D3(BJ)": 8.2, "r²SCAN-D4": 6.3, "CCSD(T)": 8.1}, {"member": "Sn", "note": "[Sn(H₂O)₅]²⁺ + C₂O₄²⁻ ⇌ [Sn(C₂O₄)(H₂O)₂] + 3 H₂O.", "ωB97M-V": 8.4, "PBE0-D3(BJ)": 9.2, "r²SCAN-D4": 8.2, "CCSD(T)": 12.0}, {"member": "Ba", "note": "[Ba(H₂O)₉]²⁺ + C₂O₄²⁻ ⇌ [Ba(C₂O₄)(H₂O)₈] + H₂O.", "ωB97M-V": 2.1, "PBE0-D3(BJ)": 3.3, "r²SCAN-D4": 2.6}, {"member": "Pt", "note": "[Pt(H₂O)₄]²⁺ + C₂O₄²⁻ ⇌ [Pt(C₂O₄)(H₂O)₂] + 2 H₂O.", "ωB97M-V": 10.2, "PBE0-D3(BJ)": 11.2, "r²SCAN-D4": 11.0, "CCSD(T)": 13.9}, {"member": "Hg", "note": "[Hg(H₂O)₆]²⁺ + C₂O₄²⁻ ⇌ [Hg(C₂O₄)(H₂O)₃] + 3 H₂O.", "ωB97M-V": 6.6, "PBE0-D3(BJ)": 7.4, "r²SCAN-D4": 7.5, "CCSD(T)": 10.8}, {"member": "Pb", "note": "[Pb(H₂O)₆]²⁺ + C₂O₄²⁻ ⇌ [Pb(C₂O₄)(H₂O)₃] + 3 H₂O.", "ωB97M-V": 7.5, "PBE0-D3(BJ)": 7.9, "r²SCAN-D4": 8.1}], "agreement": {"margin": 0.5, "all methods": {"on_each_member's_sign": {"agree": 18, "disagree": 0}, "on_each_pair's_order": {"agree": 112, "disagree": 11, "too_close_to_tell": 30}}, "PBE0-D3(BJ) against ωB97M-V": {"on_each_member's_sign": {"agree": 18, "disagree": 0}, "on_each_pair's_order": {"agree": 118, "disagree": 6, "too_close_to_tell": 29}, "mean_difference": 0.983, "mean_absolute_difference_as_percent_of_the_mean_size": 14.2, "mean_absolute_difference_in_changes_between_members_as_percent_of_their_mean_size": 29.8}, "r²SCAN-D4 against ωB97M-V": {"on_each_member's_sign": {"agree": 18, "disagree": 0}, "on_each_pair's_order": {"agree": 120, "disagree": 5, "too_close_to_tell": 28}, "mean_difference": 0.606, "mean_absolute_difference_as_percent_of_the_mean_size": 11.5, "mean_absolute_difference_in_changes_between_members_as_percent_of_their_mean_size": 33.3}, "CCSD(T) against ωB97M-V": {"on_each_member's_sign": {"agree": 7, "disagree": 0}, "on_each_pair's_order": {"agree": 17, "disagree": 0, "too_close_to_tell": 4}, "mean_difference": 3.14, "mean_absolute_difference_as_percent_of_the_mean_size": 41.9, "mean_absolute_difference_in_changes_between_members_as_percent_of_their_mean_size": 51.3}}}, {"quantity": "log₁₀ K of binding, with no outer waters", "methods_and_checks": ["Single points in def2-TZVPD and SMD water, with any CCSD(T) in a local approximation (DLPNO) and near its basis limit, on B3LYP-D4's structures and vibrations of the lowest forms that a learned potential proposed, at 25 °C. Each species' form was chosen by ωB97M-V, allowing for outer waters, and so needn't be its lowest without them, or in another method. Against 553 binding constants that were measured, or follow from measured constants, ωB97M-V's values with no outer waters were 9.3 powers of ten off on average (185% of their mean size), with a mean error of +9.3. The other methods' average misses were: PBE0-D3(BJ) 10.0, r²SCAN-D4 10.1, LC-ωPBE-D3(BJ) 10.4, CCSD(T) 9.1 (on 188). Between like-charged cases that differ only in the ion or the ligand, the 2741 changes were off by 121% of their measured mean size, and 93% of the 1754 of a power of ten or more had the right sign. Within one oxidation state, the 2708 changes were off by 120% of their measured mean size, and 93% of the 1736 of a power of ten or more had the right sign. The check of ωB97M-V, whose marks were 2 powers of ten, 50% and 85%, was missed."], "members": [{"member": "Mg", "note": "[Mg(H₂O)₆]²⁺ + C₂O₄²⁻ ⇌ [Mg(C₂O₄)(H₂O)₄] + 2 H₂O.", "ωB97M-V": 12.3, "PBE0-D3(BJ)": 11.8, "r²SCAN-D4": 11.8, "LC-ωPBE-D3(BJ)": 12.4}, {"member": "Ca", "note": "[Ca(H₂O)₉]²⁺ + C₂O₄²⁻ ⇌ [Ca(C₂O₄)(H₂O)₆] + 3 H₂O.", "ωB97M-V": 12.6, "PBE0-D3(BJ)": 12.4, "r²SCAN-D4": 12.0, "LC-ωPBE-D3(BJ)": 13.3}, {"member": "Mn", "note": "[Mn(H₂O)₆]²⁺ + C₂O₄²⁻ ⇌ [Mn(C₂O₄)(H₂O)₄] + 2 H₂O.", "ωB97M-V": 13.2, "PBE0-D3(BJ)": 12.9, "r²SCAN-D4": 13.3, "LC-ωPBE-D3(BJ)": 13.4}, {"member": "Fe", "note": "[Fe(H₂O)₆]²⁺ + C₂O₄²⁻ ⇌ [Fe(C₂O₄)(H₂O)₄] + 2 H₂O.", "ωB97M-V": 13.7, "PBE0-D3(BJ)": 13.4, "r²SCAN-D4": 14.3, "LC-ωPBE-D3(BJ)": 14.0}, {"member": "Co", "note": "[Co(H₂O)₆]²⁺ + C₂O₄²⁻ ⇌ [Co(C₂O₄)(H₂O)₄] + 2 H₂O.", "ωB97M-V": 14.5, "PBE0-D3(BJ)": 14.3, "r²SCAN-D4": 14.9, "LC-ωPBE-D3(BJ)": 14.9}, {"member": "Ni", "note": "[Ni(H₂O)₆]²⁺ + C₂O₄²⁻ ⇌ [Ni(C₂O₄)(H₂O)₄] + 2 H₂O.", "ωB97M-V": 15.4, "PBE0-D3(BJ)": 15.1, "r²SCAN-D4": 15.9, "LC-ωPBE-D3(BJ)": 15.8}, {"member": "Cu", "note": "[Cu(H₂O)₆]²⁺ + C₂O₄²⁻ ⇌ [Cu(C₂O₄)(H₂O)₄] + 2 H₂O.", "ωB97M-V": 18.5, "PBE0-D3(BJ)": 18.7, "r²SCAN-D4": 20.6, "LC-ωPBE-D3(BJ)": 19.5}, {"member": "Zn", "note": "[Zn(H₂O)₆]²⁺ + C₂O₄²⁻ ⇌ [Zn(C₂O₄)(H₂O)₄] + 2 H₂O.", "ωB97M-V": 13.4, "PBE0-D3(BJ)": 13.0, "r²SCAN-D4": 13.2, "LC-ωPBE-D3(BJ)": 13.7, "CCSD(T)": 15.1}, {"member": "Ge", "note": "[Ge(H₂O)₄]²⁺ + C₂O₄²⁻ ⇌ [Ge(C₂O₄)(H₂O)] + 3 H₂O.", "ωB97M-V": 27.8, "PBE0-D3(BJ)": 28.0, "r²SCAN-D4": 27.8, "LC-ωPBE-D3(BJ)": 29.5, "CCSD(T)": 31.6}, {"member": "Sr", "note": "[Sr(H₂O)₉]²⁺ + C₂O₄²⁻ ⇌ [Sr(C₂O₄)(H₂O)₆] + 3 H₂O.", "ωB97M-V": 7.8, "PBE0-D3(BJ)": 7.9, "r²SCAN-D4": 7.1, "LC-ωPBE-D3(BJ)": 8.5}, {"member": "Ru", "note": "[Ru(H₂O)₆]²⁺ + C₂O₄²⁻ ⇌ [Ru(C₂O₄)(H₂O)₄] + 2 H₂O. Its record lists a doubt.", "ωB97M-V": 15.4, "PBE0-D3(BJ)": 16.0, "r²SCAN-D4": 17.7, "LC-ωPBE-D3(BJ)": 15.7, "CCSD(T)": 17.7}, {"member": "Pd", "note": "[Pd(H₂O)₄]²⁺ + C₂O₄²⁻ ⇌ [Pd(C₂O₄)(H₂O)₂] + 2 H₂O. Its record lists a doubt.", "ωB97M-V": 24.5, "PBE0-D3(BJ)": 25.6, "r²SCAN-D4": 27.6, "LC-ωPBE-D3(BJ)": 24.9, "CCSD(T)": 28.3}, {"member": "Cd", "note": "[Cd(H₂O)₇]²⁺ + C₂O₄²⁻ ⇌ [Cd(C₂O₄)(H₂O)₄] + 3 H₂O.", "ωB97M-V": 12.2, "PBE0-D3(BJ)": 12.7, "r²SCAN-D4": 11.6, "LC-ωPBE-D3(BJ)": 13.6, "CCSD(T)": 14.9}, {"member": "Sn", "note": "[Sn(H₂O)₅]²⁺ + C₂O₄²⁻ ⇌ [Sn(C₂O₄)(H₂O)₂] + 3 H₂O.", "ωB97M-V": 21.3, "PBE0-D3(BJ)": 20.9, "r²SCAN-D4": 20.8, "LC-ωPBE-D3(BJ)": 22.5, "CCSD(T)": 24.8}, {"member": "Ba", "note": "[Ba(H₂O)₉]²⁺ + C₂O₄²⁻ ⇌ [Ba(C₂O₄)(H₂O)₈] + H₂O.", "ωB97M-V": 3.9, "PBE0-D3(BJ)": 4.3, "r²SCAN-D4": 5.0, "LC-ωPBE-D3(BJ)": 3.1}, {"member": "Pt", "note": "[Pt(H₂O)₄]²⁺ + C₂O₄²⁻ ⇌ [Pt(C₂O₄)(H₂O)₂] + 2 H₂O.", "ωB97M-V": 24.1, "PBE0-D3(BJ)": 25.1, "r²SCAN-D4": 26.6, "LC-ωPBE-D3(BJ)": 24.4, "CCSD(T)": 27.9}, {"member": "Hg", "note": "[Hg(H₂O)₆]²⁺ + C₂O₄²⁻ ⇌ [Hg(C₂O₄)(H₂O)₃] + 3 H₂O.", "ωB97M-V": 14.6, "PBE0-D3(BJ)": 15.0, "r²SCAN-D4": 14.9, "LC-ωPBE-D3(BJ)": 15.6, "CCSD(T)": 18.8}, {"member": "Pb", "note": "[Pb(H₂O)₆]²⁺ + C₂O₄²⁻ ⇌ [Pb(C₂O₄)(H₂O)₂] + 4 H₂O.", "ωB97M-V": 16.0, "PBE0-D3(BJ)": 15.9, "r²SCAN-D4": 15.4, "LC-ωPBE-D3(BJ)": 17.1, "CCSD(T)": 19.2}], "agreement": {"margin": 0.5, "all methods": {"on_each_member's_sign": {"agree": 18, "disagree": 0}, "on_each_pair's_order": {"agree": 131, "disagree": 2, "too_close_to_tell": 20}}, "PBE0-D3(BJ) against ωB97M-V": {"on_each_member's_sign": {"agree": 18, "disagree": 0}, "on_each_pair's_order": {"agree": 139, "disagree": 0, "too_close_to_tell": 14}, "mean_difference": 0.1, "mean_absolute_difference_as_percent_of_the_mean_size": 2.6, "mean_absolute_difference_in_changes_between_members_as_percent_of_their_mean_size": 8.5}, "r²SCAN-D4 against ωB97M-V": {"on_each_member's_sign": {"agree": 18, "disagree": 0}, "on_each_pair's_order": {"agree": 138, "disagree": 1, "too_close_to_tell": 14}, "mean_difference": 0.517, "mean_absolute_difference_as_percent_of_the_mean_size": 5.9, "mean_absolute_difference_in_changes_between_members_as_percent_of_their_mean_size": 20.6}, "LC-ωPBE-D3(BJ) against ωB97M-V": {"on_each_member's_sign": {"agree": 18, "disagree": 0}, "on_each_pair's_order": {"agree": 137, "disagree": 0, "too_close_to_tell": 16}, "mean_difference": 0.594, "mean_absolute_difference_as_percent_of_the_mean_size": 4.4, "mean_absolute_difference_in_changes_between_members_as_percent_of_their_mean_size": 9.8}, "CCSD(T) against ωB97M-V": {"on_each_member's_sign": {"agree": 9, "disagree": 0}, "on_each_pair's_order": {"agree": 32, "disagree": 1, "too_close_to_tell": 3}, "mean_difference": 3.22, "mean_absolute_difference_as_percent_of_the_mean_size": 17.1, "mean_absolute_difference_in_changes_between_members_as_percent_of_their_mean_size": 14.3}}}, {"quantity": "the product's shortest bond from the centre to that ligand, in Å", "methods_and_checks": ["B3LYP-D4 in C-PCM water, with no outer waters. Each species' form was chosen by ωB97M-V, allowing for outer waters, and so needn't be its lowest without them, or in another method."], "members": [{"member": "Mg", "note": "In [Mg(C₂O₄)(H₂O)₄].", "B3LYP-D4": 2.044}, {"member": "Ca", "note": "In [Ca(C₂O₄)(H₂O)₆].", "B3LYP-D4": 2.374}, {"member": "Mn", "note": "In [Mn(C₂O₄)(H₂O)₄].", "B3LYP-D4": 2.146}, {"member": "Fe", "note": "In [Fe(C₂O₄)(H₂O)₄].", "B3LYP-D4": 2.066}, {"member": "Co", "note": "In [Co(C₂O₄)(H₂O)₄].", "B3LYP-D4": 2.066}, {"member": "Ni", "note": "In [Ni(C₂O₄)(H₂O)₄].", "B3LYP-D4": 2.03}, {"member": "Cu", "note": "In [Cu(C₂O₄)(H₂O)₄].", "B3LYP-D4": 1.967}, {"member": "Zn", "note": "In [Zn(C₂O₄)(H₂O)₄].", "B3LYP-D4": 2.065}, {"member": "Ge", "note": "In [Ge(C₂O₄)(H₂O)].", "B3LYP-D4": 1.957}, {"member": "Sr", "note": "In [Sr(C₂O₄)(H₂O)₆].", "B3LYP-D4": 2.533}, {"member": "Ru", "note": "In [Ru(C₂O₄)(H₂O)₄].", "B3LYP-D4": 2.077}, {"member": "Pd", "note": "In [Pd(C₂O₄)(H₂O)₂].", "B3LYP-D4": 1.991}, {"member": "Cd", "note": "In [Cd(C₂O₄)(H₂O)₄].", "B3LYP-D4": 2.272}, {"member": "Sn", "note": "In [Sn(C₂O₄)(H₂O)₂].", "B3LYP-D4": 2.194}, {"member": "Ba", "note": "In [Ba(C₂O₄)(H₂O)₈].", "B3LYP-D4": 2.793}, {"member": "Pt", "note": "In [Pt(C₂O₄)(H₂O)₂].", "B3LYP-D4": 2.002}, {"member": "Hg", "note": "In [Hg(C₂O₄)(H₂O)₃].", "B3LYP-D4": 2.276}, {"member": "Pb", "note": "In [Pb(C₂O₄)(H₂O)₂].", "B3LYP-D4": 2.362}]}]}